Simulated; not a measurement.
{"formula": "KErO2", "space_group": "R-3m", "property": "large polarons", "method": {"name": "r²SCAN, by Fröhlich's model and Feynman's solution of it, from the band masses, the Born charges and the vibrations at Γ", "program": "our DFT code", "known_error": "In our tests on six simple semiconductors and halides, the electrons' coupling lay within 20% of the value that follows from measurements in five (listed by Devreese, arXiv:cond-mat/0004497) and was half of it in CuCl (whose measured phonon we took from memory), and holes, edges of d or f bands and compounds of Pb, Bi or Po weren't tested; none of those tests used our PAW files with 4f in the core."}, "notes": ["With 4f held in the core, the band edges are those of the other electrons, and the real crystal may have a 4f level between them.", "Masses are in electron masses, at the polar phonons' energy from each band edge, and α is the Fröhlich coupling. The model leaves out short-range forces, which can trap a carrier whatever its α.", "Here k is in the reciprocal vectors of the cell that is given.", "The remaining notes are on the crystal's structure and ground state.", "Er is calculated as trivalent, with its 4f electrons held in the core, so their moment and levels are left out. Its PAW file is pslibrary's, regenerated with an added f projector that was set by agreement with VASP.", "The gap in r²SCAN is usually too narrow, but the 4f levels that are left out, above all Pr's and Tb's, can really lie inside a wide gap, and make the real one narrower still."], "caution": "The crystal's structure or ground state is in some doubt; see the notes after the results.", "structure": {"cell": {"a": 3.409, "c": 18.545}, "sites": [["K", "3a", 0, 0, 0], ["Er", "3b", 0, 0, 0.5], ["O", "6c", 0, 0, 0.2282]], "relaxed_in": "r²SCAN", "starting_structure": "a calculated one from the Materials Project"}, "values": {"electron_frohlich_coupling": 2.7, "electron_polaron_binding_meV": 176, "electron_polaron_mass_m_e": 1.2, "hole_frohlich_coupling": 4.22, "hole_polaron_binding_meV": 279, "hole_polaron_mass_m_e": 6.2, "mean_longitudinal_polar_phonon_meV": 63}, "ground_state": {"method": "r²SCAN", "program": "our DFT code", "energy_above_hull_meV_per_atom": 0, "magnetic_order_without_4f_moments": "none"}, "notes_on_the_results": {"notes": ["ε∞ is 3.34 and ε₀ is 13.1, and 1/ε∞ − 1/ε₀, as a mean over directions, is 0.222. The longitudinal polar modes that screen most lie at about 64 meV.", "Electrons, at the zone-boundary point k = (0, 0.5, 1): the conductivity mass is 0.65, and α uses ⟨√m⟩² = 0.68. Summed over the polar modes, α is 2.70, and with a mean phonon of 63 meV the length √(ħ/2mω) is 9.4 Å. The polaron is bound by 176 meV, and its mass is 1.2.", "Holes, at Γ: the conductivity mass is 1.6, and α uses ⟨√m⟩² = 1.7, over 2 bands. Summed over the polar modes, α is 4.22, and with a mean phonon of 62 meV the length √(ħ/2mω) is 6.1 Å. The polaron is bound by 279 meV, and its mass is 6.2. With the band's anisotropy, the coupling is taken to add to the polaron's mass as α = 4.98 would in a round band. The bands' mixing, which is left out, would make the polaron heavier. By direction and band, the masses run from about 0.45 to 5.4 or more, so one mass stands for them only roughly. Another valley at a point near k = (0.27, 0.01, 0.96), 0.09 eV further from the gap, is left out.", "The remaining notes are on the crystal's structure and ground state.", "Learned potentials relaxed some other structures of this formula and put them higher, and DFT didn't calculate them, so one may still be lower."]}, "run_times": {"this_property": ["Our DFT code, r²SCAN DFPT Γ-point phonons, permittivity and Born charges with their ground state (4 atoms, 196 k-points, 256-point k-mesh for the field's response in a reduced basis, 480-point k-mesh for the sum of the electric susceptibility): 1.8 min on 4 vCPUs (AMD EPYC).", "Our DFT code, r²SCAN single point with band energies, 5 runs (4 atoms, 196 k-points): from 4 s (bands at 15 k-points) to 6 s (bands at 98 k-points) on 4 vCPUs (AMD EPYC), summing to 25 s.", "Together these used 8.7 vCPU-minutes."]}}